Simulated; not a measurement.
{"material": "Si₀.₃₇₅Ge₀.₆₂₅/Si₀.₂₁₈₇₅Ge₀.₇₈₁₂₅ on Si(001)", "family": "junctions of silicon, germanium and tin", "design": {"substrate": "Si", "face": "001", "first": "Si0.375Ge0.625", "second": "Si0.21875Ge0.78125"}, "junction": "Si₀.₃₇₅Ge₀.₆₂₅/Si₀.₂₁₈₇₅Ge₀.₇₈₁₂₅ on Si(001)", "substrate": "Si", "face": "001", "method": "VASP. Each layer is strained to the substrate's lattice and relaxed in r²SCAN+rVV10. Its band edges are HSE06's, plus the shift that spin–orbit coupling gives the valence edge in r²SCAN. A superlattice of the two, relaxed in r²SCAN, lines them up. An alloy's conduction edge is the centre of its lowest unfolded valley. Its valence edge comes from the centre of its cell's three top levels, split again by the standard three-band formula, with its parents' calculated splitting under this strain and the cell's own strength of spin–orbit coupling.", "check_against_measurements": {"summary": "Against 19 measured junctions on (001), the barrier for holes missed by 0.10 eV on average, which passed narrowly. Most were measured by only one laboratory each, 17 have pure silicon as one side, and only three differ in tin, by up to 10%. The four barriers for electrons all join silicon to alloys with at most 35% germanium, so those in germanium-rich or tin alloys are unchecked, as are junctions of germanium with its tin alloys, the (110) face and the gaps.", "properties": {"barrier for holes": {"bar": "met", "least_change_taken_as_resolved": "0.2 eV"}, "barrier for electrons": {"bar": "missed, with only four measured junctions against the six needed, though those were 0.05 eV off on average", "least_change_taken_as_resolved": "0.2 eV"}}}, "limits": "The atoms are at rest and the interfaces abrupt. Each layer is taken as coherent and uniform, whether or not it could be grown so. This method's gaps are mostly too small, by up to about 0.3 eV in cubic III–V compounds, 0.5 in cubic II–VI ones and 0.9 in ZnO, so it can close a narrow gap that is really open. Against the centre of the top levels in cells of 256 atoms, in r²SCAN without spin–orbit coupling, an alloy's valence edge was mostly within 0.04 eV, but up to 0.12 too low in alloys of very unlike anions, whose highest, partly localised level lay up to 0.18 above it. The small cell also mixes the valleys, so the conduction edge can lie 0.3 eV above the cell's lowest level, and is then uncertain by about 0.1.", "definition": "A barrier is the step in energy that a carrier meets in passing from the first layer into the second, as the mean of the superlattice's two interfaces. For electrons it is the second layer's conduction edge less the first's, and for holes the first layer's valence edge less the second's.", "barriers_eV": {"HSE06": {"electrons": 0.061, "holes": -0.152}, "HSE06 with spin–orbit coupling": {"electrons": 0.061, "holes": -0.164}}, "alignment_as_calculated": "of type II, with electrons in the first layer and holes in the second, whose edges lie 0.53 eV apart, though its smaller barrier is near enough to zero for the method's error to change the type", "first_layer": {"material": "Si0.375Ge0.625", "cell": "one special quasirandom structure of 32 atoms", "unstrained_a_by_Vegards_law_A": 5.568, "mean_strain_in_plane_percent": -2.44, "strain_along_growth_axis_percent": 1.58, "mean_tensile_stress_in_plane_GPa": -4.0, "mean_bond_lengths_A": {"Ge–Ge": 2.414, "Si–Ge": 2.374, "Si–Si": 2.342}, "band_gap_eV": {"HSE06": 0.762, "HSE06 with spin–orbit coupling": 0.693}, "HSE06_valleys_above_conduction_edge_eV": {"Δ": [0.0, 0.0, 0.35], "X": [0.14, 0.14, 0.43], "L": [0.5, 0.47, 0.49, 0.51], "Γ": [1.54]}, "splitting_of_top_two_valence_bands_from_its_parents_under_this_strain_eV": 0.109, "small_cells_own_highest_level_above_the_valence_edge_eV": 0.002, "structure_before_relaxing": {"cell_A": [[7.682, 0.0, 0.0], [0.0, 7.682, 0.0], [0.0, 0.0, 11.398]], "symbols": ["Si", "Ge", "Ge", "Ge", "Ge", "Ge", "Si", "Ge", "Si", "Ge", "Si", "Ge", "Ge", "Ge", "Ge", "Ge", "Si", "Si", "Si", "Ge", "Ge", "Ge", "Ge", "Si", "Si", "Ge", "Ge", "Si", "Ge", "Si", "Ge", "Si"], "positions_A": [[0.0, 0.0, 0.712], [1.92, 0.0, 2.137], [1.92, 1.92, 3.562], [0.0, 1.92, 4.987], [0.0, 0.0, 6.411], [1.92, 0.0, 7.836], [1.92, 1.92, 9.261], [0.0, 1.92, 10.686], [0.0, 3.841, 0.712], [1.92, 3.841, 2.137], [1.92, 5.762, 3.562], [0.0, 5.762, 4.987], [0.0, 3.841, 6.411], [1.92, 3.841, 7.836], [1.92, 5.762, 9.261], [0.0, 5.762, 10.686], [3.841, 0.0, 0.712], [5.762, 0.0, 2.137], [5.762, 1.92, 3.562], [3.841, 1.92, 4.987], [3.841, 0.0, 6.411], [5.762, 0.0, 7.836], [5.762, 1.92, 9.261], [3.841, 1.92, 10.686], [3.841, 3.841, 0.712], [5.762, 3.841, 2.137], [5.762, 5.762, 3.562], [3.841, 5.762, 4.987], [3.841, 3.841, 6.411], [5.762, 3.841, 7.836], [5.762, 5.762, 9.261], [3.841, 5.762, 10.686]]}, "structure_after_relaxing": {"cell_A": [[7.682, 0.0, 0.0], [0.0, 7.682, 0.0], [0.0, 0.0, 11.312]], "symbols": ["Si", "Ge", "Ge", "Ge", "Ge", "Ge", "Si", "Ge", "Si", "Ge", "Si", "Ge", "Ge", "Ge", "Ge", "Ge", "Si", "Si", "Si", "Ge", "Ge", "Ge", "Ge", "Si", "Si", "Ge", "Ge", "Si", "Ge", "Si", "Ge", "Si"], "positions_A": [[-0.025, 0.002, 0.735], [1.931, -0.03, 2.095], [1.924, 1.925, 3.511], [-0.035, 1.922, 4.915], [0.006, 0.003, 6.367], [1.933, 0.028, 7.812], [1.95, 1.917, 9.237], [0.021, 1.92, 10.632], [0.003, 3.841, 0.717], [1.932, 3.872, 2.091], [1.949, 5.756, 3.531], [0.024, 5.759, 4.922], [-0.025, 3.837, 6.387], [1.932, 3.815, 7.813], [1.946, 5.766, 9.243], [-0.013, 5.763, 10.656], [3.866, 0.004, 0.688], [5.75, 0.023, 2.09], [5.756, 1.897, 3.484], [3.874, 1.922, 4.916], [3.835, -0.024, 6.333], [5.75, -0.008, 7.786], [5.731, 1.946, 9.206], [3.822, 1.92, 10.631], [3.839, 3.838, 0.671], [5.751, 3.815, 2.087], [5.733, 5.786, 3.507], [3.82, 5.758, 4.921], [3.866, 3.864, 6.354], [5.75, 3.848, 7.788], [5.735, 5.735, 9.213], [3.853, 5.763, 10.652]]}}, "second_layer": {"material": "Si0.21875Ge0.78125", "cell": "one special quasirandom structure of 32 atoms", "unstrained_a_by_Vegards_law_A": 5.602, "mean_strain_in_plane_percent": -3.03, "strain_along_growth_axis_percent": 2.09, "mean_tensile_stress_in_plane_GPa": -5.0, "mean_bond_lengths_A": {"Ge–Ge": 2.412, "Si–Ge": 2.372, "Si–Si": 2.34}, "band_gap_eV": {"HSE06": 0.671, "HSE06 with spin–orbit coupling": 0.59}, "HSE06_valleys_above_conduction_edge_eV": {"Δ": [0.0, 0.0, 0.47], "X": [0.17, 0.16, 0.57], "L": [0.35, 0.33, 0.34, 0.32], "Γ": [1.16]}, "splitting_of_top_two_valence_bands_from_its_parents_under_this_strain_eV": 0.13, "small_cells_own_highest_level_above_the_valence_edge_eV": 0.003, "structure_before_relaxing": {"cell_A": [[7.682, 0.0, 0.0], [0.0, 7.682, 0.0], [0.0, 0.0, 11.533]], "symbols": ["Ge", "Si", "Ge", "Si", "Ge", "Si", "Ge", "Si", "Ge", "Ge", "Si", "Ge", "Ge", "Ge", "Ge", "Ge", "Si", "Si", "Ge", "Ge", "Ge", "Ge", "Ge", "Ge", "Ge", "Ge", "Ge", "Ge", "Ge", "Ge", "Ge", "Ge"], "positions_A": [[0.0, 0.0, 0.721], [1.92, 0.0, 2.162], [1.92, 1.92, 3.604], [0.0, 1.92, 5.046], [0.0, 0.0, 6.487], [1.92, 0.0, 7.929], [1.92, 1.92, 9.371], [0.0, 1.92, 10.812], [0.0, 3.841, 0.721], [1.92, 3.841, 2.162], [1.92, 5.762, 3.604], [0.0, 5.762, 5.046], [0.0, 3.841, 6.487], [1.92, 3.841, 7.929], [1.92, 5.762, 9.371], [0.0, 5.762, 10.812], [3.841, 0.0, 0.721], [5.762, 0.0, 2.162], [5.762, 1.92, 3.604], [3.841, 1.92, 5.046], [3.841, 0.0, 6.487], [5.762, 0.0, 7.929], [5.762, 1.92, 9.371], [3.841, 1.92, 10.812], [3.841, 3.841, 0.721], [5.762, 3.841, 2.162], [5.762, 5.762, 3.604], [3.841, 5.762, 5.046], [3.841, 3.841, 6.487], [5.762, 3.841, 7.929], [5.762, 5.762, 9.371], [3.841, 5.762, 10.812]]}, "structure_after_relaxing": {"cell_A": [[7.682, 0.0, 0.0], [0.0, 7.682, 0.0], [0.0, 0.0, 11.438]], "symbols": ["Ge", "Si", "Ge", "Si", "Ge", "Si", "Ge", "Si", "Ge", "Ge", "Si", "Ge", "Ge", "Ge", "Ge", "Ge", "Si", "Si", "Ge", "Ge", "Ge", "Ge", "Ge", "Ge", "Ge", "Ge", "Ge", "Ge", "Ge", "Ge", "Ge", "Ge"], "positions_A": [[0.005, 0.022, 0.743], [1.936, -0.017, 2.145], [1.898, 1.888, 3.571], [0.004, 1.904, 4.993], [0.029, 0.023, 6.429], [1.912, 0.008, 7.863], [1.898, 1.886, 9.303], [0.01, 1.905, 10.734], [0.011, 3.815, 0.692], [1.913, 3.858, 2.17], [1.919, 5.792, 3.542], [0.029, 5.779, 4.969], [0.003, 3.82, 6.392], [1.915, 3.835, 7.868], [1.921, 5.797, 9.277], [0.005, 5.773, 10.73], [3.836, 0.002, 0.77], [5.745, 0.009, 2.122], [5.786, 1.884, 3.574], [3.839, 1.909, 4.998], [3.811, -0.0, 6.456], [5.769, 0.004, 7.859], [5.784, 1.913, 9.33], [3.831, 1.882, 10.757], [3.832, 3.84, 0.72], [5.77, 3.832, 2.144], [5.762, 5.797, 3.544], [3.811, 5.775, 4.974], [3.838, 3.843, 6.422], [5.766, 3.836, 7.864], [5.761, 5.769, 9.301], [3.836, 5.801, 10.754]]}}, "superlattice_before_relaxing": {"cell_A": [[7.682, 0.0, 0.0], [0.0, 7.682, 0.0], [0.0, 0.0, 34.125]], "symbols": ["Si", "Ge", "Ge", "Ge", "Ge", "Ge", "Si", "Ge", "Si", "Ge", "Si", "Ge", "Ge", "Ge", "Ge", "Ge", "Si", "Si", "Si", "Ge", "Ge", "Ge", "Ge", "Si", "Si", "Ge", "Ge", "Si", "Ge", "Si", "Ge", "Si", "Si", "Ge", "Ge", "Ge", "Si", "Ge", "Si", "Ge", "Si", "Si", "Si", "Ge", "Si", "Ge", "Ge", "Si", "Ge", "Si", "Ge", "Si", "Ge", "Si", "Ge", "Si", "Ge", "Ge", "Si", "Ge", "Ge", "Ge", "Ge", "Ge", "Si", "Si", "Ge", "Ge", "Ge", "Ge", "Ge", "Ge", "Ge", "Ge", "Ge", "Ge", "Ge", "Ge", "Ge", "Ge", "Ge", "Si", "Ge", "Si", "Ge", "Ge", "Si", "Ge", "Si", "Si", "Ge", "Ge", "Ge", "Ge", "Ge", "Ge"], "positions_A": [[7.657, 0.002, 0.735], [1.931, 7.652, 2.095], [1.924, 1.925, 3.511], [7.647, 1.922, 4.915], [0.006, 0.003, 6.367], [1.933, 0.028, 7.812], [1.95, 1.917, 9.237], [0.021, 1.92, 10.632], [0.003, 3.841, 0.717], [1.932, 3.872, 2.091], [1.949, 5.756, 3.531], [0.024, 5.759, 4.922], [7.657, 3.837, 6.387], [1.932, 3.815, 7.813], [1.946, 5.766, 9.243], [7.669, 5.763, 10.656], [3.866, 0.004, 0.688], [5.75, 0.023, 2.09], [5.756, 1.897, 3.484], [3.874, 1.922, 4.916], [3.835, 7.658, 6.333], [5.75, 7.674, 7.786], [5.731, 1.946, 9.206], [3.822, 1.92, 10.631], [3.839, 3.838, 0.671], [5.751, 3.815, 2.087], [5.733, 5.786, 3.507], [3.82, 5.758, 4.921], [3.866, 3.864, 6.354], [5.75, 3.848, 7.788], [5.735, 5.735, 9.213], [3.853, 5.763, 10.652], [7.657, 0.002, 12.047], [1.931, 7.652, 13.407], [1.924, 1.925, 14.823], [7.647, 1.922, 16.227], [0.003, 3.841, 12.029], [1.932, 3.872, 13.403], [1.949, 5.756, 14.843], [0.024, 5.759, 16.234], [3.866, 0.004, 12.0], [5.75, 0.023, 13.402], [5.756, 1.897, 14.796], [3.874, 1.922, 16.228], [3.839, 3.838, 11.983], [5.751, 3.815, 13.399], [5.733, 5.786, 14.819], [3.82, 5.758, 16.233], [0.005, 0.022, 17.711], [1.936, 7.665, 19.113], [1.898, 1.888, 20.539], [0.004, 1.904, 21.961], [0.029, 0.023, 23.397], [1.912, 0.008, 24.831], [1.898, 1.886, 26.271], [0.01, 1.905, 27.702], [0.011, 3.815, 17.66], [1.913, 3.858, 19.138], [1.919, 5.792, 20.51], [0.029, 5.779, 21.937], [0.003, 3.82, 23.36], [1.915, 3.835, 24.836], [1.921, 5.797, 26.245], [0.005, 5.773, 27.698], [3.836, 0.002, 17.738], [5.745, 0.009, 19.09], [5.786, 1.884, 20.542], [3.839, 1.909, 21.966], [3.811, 7.682, 23.424], [5.769, 0.004, 24.827], [5.784, 1.913, 26.298], [3.831, 1.882, 27.725], [3.832, 3.84, 17.688], [5.77, 3.832, 19.112], [5.762, 5.797, 20.512], [3.811, 5.775, 21.942], [3.838, 3.843, 23.39], [5.766, 3.836, 24.832], [5.761, 5.769, 26.269], [3.836, 5.801, 27.722], [0.005, 0.022, 29.149], [1.936, 7.665, 30.552], [1.898, 1.888, 31.977], [0.004, 1.904, 33.4], [0.011, 3.815, 29.098], [1.913, 3.858, 30.576], [1.919, 5.792, 31.948], [0.029, 5.779, 33.376], [3.836, 0.002, 29.176], [5.745, 0.009, 30.528], [5.786, 1.884, 31.981], [3.839, 1.909, 33.405], [3.832, 3.84, 29.127], [5.77, 3.832, 30.551], [5.762, 5.797, 31.951], [3.811, 5.775, 33.38]]}, "superlattice_after_relaxing": {"cell_A": [[7.682, 0.0, 0.0], [0.0, 7.682, 0.0], [0.0, 0.0, 34.125]], "symbols": ["Si", "Ge", "Ge", "Ge", "Ge", "Ge", "Si", "Ge", "Si", "Ge", "Si", "Ge", "Ge", "Ge", "Ge", "Ge", "Si", "Si", "Si", "Ge", "Ge", "Ge", "Ge", "Si", "Si", "Ge", "Ge", "Si", "Ge", "Si", "Ge", "Si", "Si", "Ge", "Ge", "Ge", "Si", "Ge", "Si", "Ge", "Si", "Si", "Si", "Ge", "Si", "Ge", "Ge", "Si", "Ge", "Si", "Ge", "Si", "Ge", "Si", "Ge", "Si", "Ge", "Ge", "Si", "Ge", "Ge", "Ge", "Ge", "Ge", "Si", "Si", "Ge", "Ge", "Ge", "Ge", "Ge", "Ge", "Ge", "Ge", "Ge", "Ge", "Ge", "Ge", "Ge", "Ge", "Ge", "Si", "Ge", "Si", "Ge", "Ge", "Si", "Ge", "Si", "Si", "Ge", "Ge", "Ge", "Ge", "Ge", "Ge"], "positions_A": [[7.663, 0.013, 0.702], [1.921, 7.652, 2.092], [1.918, 1.933, 3.498], [7.643, 1.926, 4.906], [0.006, 0.006, 6.363], [1.934, 0.03, 7.809], [1.95, 1.92, 9.238], [0.021, 1.926, 10.637], [0.004, 3.831, 0.642], [1.918, 3.873, 2.059], [1.938, 5.75, 3.517], [0.026, 5.756, 4.924], [7.655, 3.835, 6.387], [1.934, 3.814, 7.809], [1.946, 5.764, 9.244], [7.667, 5.758, 10.664], [3.863, -0.008, 0.715], [5.764, 0.013, 2.079], [5.764, 1.902, 3.456], [3.879, 1.926, 4.894], [3.835, 7.659, 6.318], [5.748, 7.674, 7.783], [5.73, 1.95, 9.205], [3.821, 1.925, 10.631], [3.84, 3.853, 0.667], [5.767, 3.828, 2.055], [5.745, 5.783, 3.5], [3.819, 5.755, 4.901], [3.867, 3.865, 6.341], [5.747, 3.849, 7.784], [5.734, 5.732, 9.213], [3.854, 5.759, 10.654], [7.654, 0.003, 12.046], [1.935, 7.651, 13.393], [1.932, 1.906, 14.83], [7.654, 1.9, 16.232], [0.003, 3.84, 12.055], [1.941, 3.874, 13.43], [1.959, 5.778, 14.854], [0.018, 5.778, 16.218], [3.868, 0.006, 11.991], [5.745, 0.029, 13.399], [5.746, 1.882, 14.821], [3.865, 1.875, 16.27], [3.838, 3.837, 11.992], [5.741, 3.81, 13.424], [5.719, 5.801, 14.822], [3.822, 5.802, 16.266], [0.003, -0.009, 17.713], [1.944, 7.659, 19.098], [1.902, 1.889, 20.517], [0.004, 1.903, 21.941], [0.032, 0.026, 23.389], [1.911, 0.011, 24.831], [1.897, 1.885, 26.276], [0.013, 1.905, 27.711], [-0.005, 3.846, 17.654], [1.92, 3.86, 19.106], [1.925, 5.787, 20.497], [0.034, 5.778, 21.929], [0.004, 3.816, 23.352], [1.914, 3.832, 24.837], [1.92, 5.798, 26.248], [0.007, 5.773, 27.709], [3.836, -0.027, 17.704], [5.736, -0.009, 19.077], [5.78, 1.88, 20.519], [3.839, 1.908, 21.956], [3.809, 7.684, 23.423], [5.77, 0.005, 24.827], [5.786, 1.912, 26.305], [3.83, 1.882, 27.734], [3.844, 3.865, 17.648], [5.761, 3.847, 19.107], [5.756, 5.799, 20.52], [3.805, 5.773, 21.945], [3.837, 3.839, 23.389], [5.768, 3.835, 24.832], [5.762, 5.768, 26.274], [3.835, 5.801, 27.731], [0.006, 0.025, 29.162], [1.937, 7.665, 30.568], [1.897, 1.879, 32.006], [0.002, 1.901, 33.44], [0.017, 3.813, 29.111], [1.912, 3.859, 30.608], [1.919, 5.801, 31.977], [0.016, 5.785, 33.4], [3.836, 0.003, 29.189], [5.746, 0.014, 30.542], [5.787, 1.887, 32.003], [3.841, 1.908, 33.442], [3.826, 3.839, 29.143], [5.772, 3.827, 30.558], [5.764, 5.795, 31.949], [3.827, 5.778, 33.399]]}, "run_times": ["r²SCAN+rVV10 relaxation of a strained layer in VASP, 2 runs (32 atoms): 1,713 to 1,744 s each on 16 vCPUs (AMD EPYC).", "r²SCAN and HSE06 levels of a strained layer in VASP, 2 runs (32 atoms): 2,555 to 2,712 s each on 16 vCPUs (AMD EPYC).", "r²SCAN levels of a strained layer, without and with spin–orbit coupling, in VASP, 2 runs (32 atoms): 605 to 920 s each on 16 vCPUs (AMD EPYC).", "r²SCAN relaxation of the superlattice in VASP (96 atoms): 910 s on 60 vCPUs (AMD EPYC)."]}